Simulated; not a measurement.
{"material": "amorphous Hf₈₀Al₂₀ oxynitride with 48% N", "nominal_atomic_percent": {"Al": 7.9, "Hf": 31.59, "N": 29.04, "O": 31.46}, "how_its_cells_were_made": "The learned potential PET-MAD-S 1.6 cooled 6 melts of about 102 atoms (starting temperature 4200 to 4500 K) at 93 to 300 K/ps, with its pressure corrected to DFT's, to 45% of their starting temperature, and then to 300 K in a few ps. VASP, in r²SCAN+rVV10 without spin, then relaxed each glass's atoms and volume at 0 K. Springs kept the hot anions from pairing. So fast a quench leaves more disorder than a real glass has, and the composition may really crystallise or unmix.", "cells": 6, "density": {"method": "The volume that VASP's r²SCAN+rVV10 gave after the learned potential's quench.", "known_error": "It was 4% from the measured density (root mean square) in 45 oxide glasses and dense films.", "g_per_cm3": 9.01}, "thermal_conductivity": {"method": "Calculated by the harmonic theory of Allen and Feldman, in r²SCAN+rVV10 without spin, by our plane-wave PAW DFT code. That relaxed each cell's atoms again at its volume, to 0.003 eV/Å, and found its force constants by perturbation theory, at 500 eV and Γ. They were interpolated to 4×4×4 wavevectors, with the long-ranged forces of the Born charges. A mode's diffusivity sums its couplings to the others by the heat flux, and we gave that sum's delta function a Gaussian's standard deviation of 1.1 to 1.3 meV, which is four spacings of the lower half of the modes. The modes have Bose–Einstein statistics, and the structure is frozen at every temperature. Anharmonicity, the long free paths of sound waves, any electrons' heat and a film's interfaces are left out.", "known_error": "It usually reads low, and it failed its check on films. For about 55 bulk oxide glasses at room temperature, it gave a median 0.8 of the measured value, and 0.65 to 1.1 for eight in ten. About a quarter of those were measured as diffusivities, which we multiplied by our own heat capacities. For 19 oxide and nitride films the median was 0.8 too, but that range was 0.5 to 1.6, and it predicted the changes between one laboratory's films no better than assuming none. In–Zn and In–Ga–Zn oxides read 0.45 to 0.75, and no oxide of Hf or Zr could be checked. Other temperatures are nearly unchecked, and the cold values can be much lower still, as Si₃N₄'s was at 100 K.", "numerical_tests": "In tests on three to fourteen oxide cells each, other k-points, a higher cutoff or HSE06 moved the value at 300 K by under 2%. Twice the atoms moved Al₂O₃'s by 2%, and SiO₂'s by −1 ± 8%. VASP's force constants, with our own sum, agreed within 3% in two cells.", "cautions": ["Some of these results are doubtful; see the notes after them."], "at_300_k_w_per_m_k": 0.782, "its_standard_error_over_the_cells": 0.02, "by_cell_at_300_k_w_per_m_k": {"1": 0.796, "2": 0.729, "3": 0.856, "4": 0.756, "5": 0.787, "6": 0.768}, "thermal_diffusivity_at_300_k_mm2_per_s": 0.32, "by_temperature_w_per_m_k": {"100 K": 0.375, "150 K": 0.515, "200 K": 0.629, "250 K": 0.717, "300 K": 0.782, "400 K": 0.866, "500 K": 0.914, "600 K": 0.943}, "notes_on_the_results": {"cautions": ["In cell 6, some interpolated modes away from Γ are imaginary, and are left out."]}}, "minimum_thermal_conductivity": {"method": "Cahill and Pohl's formula, for comparison, with the speeds of sound from Voigt's averages of VASP's r²SCAN+rVV10 elastic constants. For those a learned potential proposed how the ions follow a strain.", "known_error": "For about 75 oxides and nitrides, the value at 300 K was a median 1.0 times the measured one, and 0.7 to 1.6 for eight in ten. Such cells' Young's moduli average about a fifth under the measured ones, so the speeds are probably a tenth low.", "longitudinal_and_transverse_speeds_km_per_s": [4.98, 2.6], "at_300_k_w_per_m_k": 0.94, "at_high_temperature_w_per_m_k": 1.1}, "thermodynamics": {"method": "Our harmonic sums over the same r²SCAN+rVV10 modes of our DFT code, at constant volume.", "known_error": "They weren't checked against measurements. They leave out anharmonicity, expansion, the glass transition and the configurational entropy.", "heat_capacity_j_per_g_k": {"100 K": 0.113, "150 K": 0.167, "200 K": 0.211, "250 K": 0.245, "300 K": 0.271, "400 K": 0.305, "500 K": 0.325, "600 K": 0.337}, "vibrational_entropy_at_300_k_j_per_k_and_mole_of_atoms": 19.6, "zero_point_energy_mev_per_atom": 71.6}, "vibrations": {"method": "Our sums over the same harmonic r²SCAN+rVV10 modes and Allen–Feldman diffusivities of our DFT code, with the cells pooled. A participation ratio is 1 where all atoms share a mode's energy equally.", "known_error": "They weren't checked against measurements. In four cells of various glasses, VASP's wavenumbers agreed within about 5 cm⁻¹ (root mean square). So small a cell describes the lowest band poorly, and overstates a localised mode's participation ratio.", "columns": ["per cent of the modes", "their mean diffusivity in mm²/s", "per cent of the conductivity at 300 K", "their mean participation ratio at Γ", "per cent of the infrared intensity at Γ, by the Born charges of every cell"], "by_wavenumber_per_cm": {"0 to 50": [1.6, 0.9, 6.2, 0.16, 0.1], "50 to 100": [8.4, 0.44, 15.4, 0.23, 0.8], "100 to 150": [10.8, 0.355, 15.8, 0.23, 1.4], "150 to 200": [8.4, 0.293, 9.8, 0.27, 2.3], "200 to 250": [6.7, 0.208, 5.4, 0.28, 4.3], "250 to 300": [5.7, 0.232, 4.9, 0.28, 9.3], "300 to 350": [6.2, 0.287, 6.1, 0.3, 12.9], "350 to 400": [6.4, 0.31, 6.5, 0.31, 10.4], "400 to 450": [6.2, 0.315, 6.0, 0.31, 11.2], "450 to 500": [6.7, 0.313, 5.9, 0.32, 10.9], "500 to 550": [6.6, 0.297, 5.1, 0.3, 10.2], "550 to 600": [5.6, 0.284, 3.7, 0.28, 7.0], "600 to 650": [4.6, 0.282, 2.7, 0.27, 5.9], "650 to 700": [4.2, 0.319, 2.5, 0.27, 4.3], "700 to 750": [4.0, 0.288, 2.0, 0.23, 3.1], "750 to 800": [3.7, 0.239, 1.3, 0.19, 2.8], "800 to 850": [2.5, 0.156, 0.5, 0.11, 1.8], "850 to 900": [1.4, 0.071, 0.1, 0.06, 0.9], "900 to 950": [0.2, 0.035, 0.0, 0.02, 0.3], "950 to 1000": [0.1, 0.041, 0.0, 0.02, 0.2]}}, "dielectric_response": {"method": "Perturbation theory in r²SCAN+rVV10 by our DFT code, on a shifted 2×2×2 mesh, with the ions' part from the harmonic modes at Γ. One soft mode can dominate that part in a cell, so these are medians over every cell.", "known_error": "These weren't themselves checked against measurements. In 356 oxide cells both constants were a median 2% above those of a method in VASP, whose static constant erred by about 25% against measured oxides. That one was 1.6 to 1.8 times too high for five of nine films with much La or Zr, and only 0.4 to 0.6 of the four highest measured constants, those of Nb₂O₅, SrTa₂O₆, LaLuO₃ and a bismuth borate.", "electronic_dielectric_constant": 5.54, "static_dielectric_constant": 24.0, "mean_born_charges_e": {"Al": 2.92, "Hf": 4.82, "N": -3.19, "O": -2.63}}, "notes_on_the_results": {"remarks": ["1 of the 6 melts showed Bragg peaks at first, and ended amorphous only when cooled again, faster."]}, "run_times": ["r²SCAN+rVV10 relaxation, perturbation theory with a field and Allen–Feldman sums in our DFT code, 6 runs (96 to 104 atoms): 850 to 1,081 s each on 16 vCPUs (AMD EPYC)."]}